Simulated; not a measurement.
{"formula": "Y6CoZn5", "space_group": "Immm", "property": "magnetic moments under pressure", "method": {"name": "r²SCAN, from cells of slightly less and more volume with the shape and atoms relaxed, at 0 K", "program": "dft", "known_error": "In our tests of r²SCAN on three strongly magnetic metals, the net moment's fall with pressure was within 12% of the measured one in two of them, but three times too small in YFe₂, and in 29 crystals whose d ln m/d ln V was 1 or more, another meta-GGA found no magnetic order in half, and typically differed by a factor of two in the rest."}, "notes": ["The remaining notes are on the crystal's structure and ground state.", "r²SCAN puts the magnetic metals Cr, Fe and Co too low in energy beside many of their compounds, so one that has been made can seem unstable, most of all where that element is among its competing phases.", "r²SCAN can give a metal moments that are too large, or that the real one lacks, and can choose the wrong order."], "values": {"log_moment_slope_with_log_volume": 0.42, "hydrostatic_bulk_modulus_GPa": 65.5}, "structure": {"cell": {"a": 4.998, "b": 7.089, "c": 14.979}, "sites": [["Y", "4g", 0, 0.2415, 0], ["Y", "8l", 0, 0.2546, 0.337], ["Co", "2b", 0, 0.5, 0.5], ["Zn", "2c", 0.5, 0.5, 0], ["Zn", "4i", 0, 0, 0.1691], ["Zn", "4j", 0.5, 0, 0.3331]], "relaxed_in": "r²SCAN", "starting_structure": "a calculated one from the Alexandria database"}, "ground_state": {"method": "r²SCAN", "program": "dft", "energy_above_hull_meV_per_atom": 1, "magnetic_order": "ferrimagnetic"}, "notes_on_the_results": {"notes": ["With 2% less and more volume (steps of 0.02 in ln V), and the shape and atoms relaxed, in the same magnetic order, the pressure changes by +1.36 and −1.26 GPa, which is a bulk modulus of 65.5 GPa. Each 1% of volume changes a by 0.33%, b by 0.33% and c by 0.34%.", "The integral of the spin density's size, which is 0.28 μB per atom, changes by −0.98% when squeezed and by +0.71% when stretched, so d ln m/d ln V is 0.42. The net moment changes by +0.043 and −0.049 μB per formula unit."]}, "run_times": {"this_property": ["r²SCAN relaxation in a fixed cell, 6 runs (12 atoms, 320 k-points, spin-polarised): from 19 s (1 step) to 52 s (3 steps) on 16 vCPUs, summing to 3.1 min."]}}